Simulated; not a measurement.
{"material": "amorphous HfZnO₃ on 4H-SiC", "family": "amorphous insulators on GaN and silicon carbide", "design": {"channel": "4H-SiC", "host": "Hf", "guest": "Zn", "share": 0.5, "nitrogen": 0}, "what": "one periodic stack of amorphous HfZnO₃ and 4H-SiC(0001), with two interfaces", "formula": "Hf21Zn21C120H24O75Si120", "method": "Quenched from the melt with the learned potential PET-MAD, and partly relaxed in r²SCAN with the channel's inner planes held. The barriers use this stack's line-up, HSE06 edges for the channel, and dielectric-dependent PBE0 edges for the vibrating glass. The channel is two mirrored halves, whose backs are capped with hydrogen and face each other across a gap.", "check_against_measurements": {"summary": "Barriers for holes were compared with 18 photoemission values from three groups, mostly of simple oxides on GaN. A change of insulator within one group's values was 0.63 eV off, against 1.03 eV for predicting no change, but among the metal oxides alone it was hardly better than predicting no change. Barriers for electrons failed the same check (1.6 eV off, no better than no change), and oxynitrides, the interface's own dipole and the other properties are unchecked.", "properties": {"barrier for holes": {"bar": "missed, with an error in a change of 0.63 eV, where 0.5 was allowed and predicting no change gives 1.03", "least_change_taken_as_resolved": "0.65 eV"}}, "failed": {"barrier for electrons": "an error in a change of 1.63 eV, against a bar of 0.50 and 1.60 for predicting no change"}}, "known_limit": "Against 12 measured cases on GaN and SiC, ten of this method's conduction edges were within about 0.8 eV, as often high as low. MgO's was about 3 eV too low, and that of an oxide of Al and Ti 1.5 eV too high. So a change in the barrier for electrons between insulators was no better than predicting none.", "caveats": ["By our own rule, a cell is partly crystallised if its cations' strongest Bragg peak is over half a perfect crystal's. Glassy ones have 0.15 to 0.4 of it, and some lie between.", "The hybrid's gaps of these glasses can miss those of real films by about 2 eV either way. Silica's is 9.9 eV against a measured 8.9 (Afanas'ev and Stesmans, 2000), and MgO's barriers on GaN are 2.3 eV for holes and 0.1 for electrons, against a measured 1.2 and 2.8 (Supardan and colleagues, 2019)."], "against_photoemission": "This very pair wasn't compared. In the check's Al₂Hf₂O₇ on 4H-SiC, the insulator's conduction edge over the channel's valence edge is 0.24 eV below one group's measured value, and the barrier for holes is 1.01 eV above one group's measured value. In the check's HfO₂ on 4H-SiC, the insulator's conduction edge over the channel's valence edge is 0.23 eV above one group's measured value, and the barrier for holes is 0.57 eV above one group's measured value. This design may miss by another amount.", "quench_ps": 13.8, "partly_crystallised": false, "strongest_bragg_peak_of_the_cations": 0.235, "barriers_ev": {"electrons": -0.195, "holes": 2.068}, "r2scan_gap_at_one_k_point_ev": 2.467, "largest_force_left_ev_angstrom": 0.095, "structure_from_learned_potential": {"lattice_angstrom": [[9.228, 5.328, 0.0], [-9.228, 5.328, 0.0], [0.0, 0.0, 44.844]], "sites_fractional": [["Si", 0.9988, 0.5013, 0.6106], ["Si", 0.1668, 0.8384, 0.612], ["Si", 0.9997, 0.0037, 0.6116], ["Si", 0.1668, 0.3332, 0.6108], ["Si", 0.3327, 0.6678, 0.61], ["Si", 0.3343, 0.1691, 0.6113], ["Si", 0.501, 0.5037, 0.6115], ["Si", 0.6659, 0.8371, 0.6121], ["Si", 0.4973, 0.0005, 0.6123], ["Si", 0.6663, 0.3364, 0.6111], ["Si", 0.8363, 0.6703, 0.6113], ["Si", 0.8319, 0.1676, 0.6113], ["C", 0.1653, 0.6696, 0.5975], ["C", 0.3331, 0.0023, 0.5974], ["C", 0.1669, 0.1672, 0.5974], ["C", 0.3335, 0.5008, 0.597], ["C", 0.5002, 0.8355, 0.5974], ["C", 0.5, 0.336, 0.5972], ["C", 0.6684, 0.6707, 0.5982], ["C", 0.8328, 0.0012, 0.5974], ["C", 0.6648, 0.1682, 0.598], ["C", 0.8331, 0.5022, 0.5971], ["C", 0.0003, 0.8369, 0.5974], ["C", 0.9998, 0.3347, 0.5973], ["Si", 0.1663, 0.6674, 0.5551], ["Si", 0.3333, 0.0003, 0.5553], ["Si", 0.1666, 0.1665, 0.5551], ["Si", 0.3334, 0.4999, 0.555], ["Si", 0.5003, 0.834, 0.5552], ["Si", 0.4998, 0.3336, 0.5551], ["Si", 0.667, 0.6676, 0.5554], ["Si", 0.8331, 0.9999, 0.5552], ["Si", 0.666, 0.1668, 0.5554], ["Si", 0.8332, 0.5003, 0.5549], ["Si", 0.0, 0.834, 0.5552], ["Si", 0.9999, 0.3335, 0.5551], ["C", 0.1667, 0.5, 0.541], ["C", 0.3333, 0.8333, 0.541], ["C", 0.1667, 1.0, 0.541], ["C", 0.3333, 0.3333, 0.541], ["C", 0.5, 0.6667, 0.541], ["C", 0.5, 0.1667, 0.541], ["C", 0.6667, 0.5, 0.541], ["C", 0.8333, 0.8333, 0.541], ["C", 0.6667, 1.0, 0.541], ["C", 0.8333, 0.3333, 0.541], ["C", 0.0, 0.6667, 0.541], ["C", 0.0, 0.1667, 0.541], ["Si", 0.1667, 0.5, 0.4988], ["Si", 0.3333, 0.8333, 0.4988], ["Si", 0.1667, 1.0, 0.4988], ["Si", 0.3333, 0.3333, 0.4988], ["Si", 0.5, 0.6667, 0.4988], ["Si", 0.5, 0.1667, 0.4988], ["Si", 0.6667, 0.5, 0.4988], ["Si", 0.8333, 0.8333, 0.4988], ["Si", 0.6667, 1.0, 0.4988], ["Si", 0.8333, 0.3333, 0.4988], ["Si", 0.0, 0.6667, 0.4988], ["Si", 0.0, 0.1667, 0.4988], ["C", 0.1667, 0.6667, 0.4847], ["C", 0.3333, 0.0, 0.4847], ["C", 0.1667, 0.1667, 0.4847], ["C", 0.3333, 0.5, 0.4847], ["C", 0.5, 0.8333, 0.4847], ["C", 0.5, 0.3333, 0.4847], ["C", 0.6667, 0.6667, 0.4847], ["C", 0.8333, 0.0, 0.4847], ["C", 0.6667, 0.1667, 0.4847], ["C", 0.8333, 0.5, 0.4847], ["C", 0.0, 0.8333, 0.4847], ["C", 0.0, 0.3333, 0.4847], ["Si", 0.1667, 0.6667, 0.4426], ["Si", 0.3333, 0.0, 0.4426], ["Si", 0.1667, 0.1667, 0.4426], ["Si", 0.3333, 0.5, 0.4426], ["Si", 0.5, 0.8333, 0.4426], ["Si", 0.5, 0.3333, 0.4426], ["Si", 0.6667, 0.6667, 0.4426], ["Si", 0.8333, 0.0, 0.4426], ["Si", 0.6667, 0.1667, 0.4426], ["Si", 0.8333, 0.5, 0.4426], ["Si", 0.0, 0.8333, 0.4426], ["Si", 0.0, 0.3333, 0.4426], ["C", 1.0, 0.5, 0.4287], ["C", 0.1667, 0.8333, 0.4287], ["C", 0.0, 0.0, 0.4287], ["C", 0.1667, 0.3333, 0.4287], ["C", 0.3333, 0.6667, 0.4287], ["C", 0.3333, 0.1667, 0.4287], ["C", 0.5, 0.5, 0.4287], ["C", 0.6667, 0.8333, 0.4287], ["C", 0.5, 1.0, 0.4287], ["C", 0.6667, 0.3333, 0.4287], ["C", 0.8333, 0.6667, 0.4287], ["C", 0.8333, 0.1667, 0.4287], ["Si", 1.0, 0.5, 0.3865], ["Si", 0.1667, 0.8333, 0.3865], ["Si", 0.0, 0.0, 0.3865], ["Si", 0.1667, 0.3333, 0.3865], ["Si", 0.3333, 0.6667, 0.3865], ["Si", 0.3333, 0.1667, 0.3865], ["Si", 0.5, 0.5, 0.3865], ["Si", 0.6667, 0.8333, 0.3865], ["Si", 0.5, 1.0, 0.3865], ["Si", 0.6667, 0.3333, 0.3865], ["Si", 0.8333, 0.6667, 0.3865], ["Si", 0.8333, 0.1667, 0.3865], ["C", 0.1667, 0.6667, 0.3724], ["C", 0.3333, 0.0, 0.3724], ["C", 0.1667, 0.1667, 0.3724], ["C", 0.3333, 0.5, 0.3724], ["C", 0.5, 0.8333, 0.3724], ["C", 0.5, 0.3333, 0.3724], ["C", 0.6667, 0.6667, 0.3724], ["C", 0.8333, 0.0, 0.3724], ["C", 0.6667, 0.1667, 0.3724], ["C", 0.8333, 0.5, 0.3724], ["C", 0.0, 0.8333, 0.3724], ["C", 0.0, 0.3333, 0.3724], ["H", 0.1667, 0.6667, 0.3486], ["H", 0.3333, 0.0, 0.3486], ["H", 0.1667, 0.1667, 0.3486], ["H", 0.3333, 0.5, 0.3486], ["H", 0.5, 0.8333, 0.3486], ["H", 0.5, 0.3333, 0.3486], ["H", 0.6667, 0.6667, 0.3486], ["H", 0.8333, 0.0, 0.3486], ["H", 0.6667, 0.1667, 0.3486], ["H", 0.8333, 0.5, 0.3486], ["H", 0.0, 0.8333, 0.3486], ["H", 0.0, 0.3333, 0.3486], ["Si", 0.0042, 0.5031, 0.9977], ["Si", 0.1685, 0.8319, 0.9993], ["Si", 0.0007, 0.9994, 0.9993], ["Si", 0.168, 0.3336, 1.0], ["Si", 0.3342, 0.6705, 0.9987], ["Si", 0.3362, 0.1638, 0.9986], ["Si", 0.4999, 0.499, 0.0018], ["Si", 0.6681, 0.8365, 0.0002], ["Si", 0.5036, 0.001, 0.9995], ["Si", 0.6645, 0.3314, 0.9985], ["Si", 0.8253, 0.6597, 0.9984], ["Si", 0.8356, 0.171, 0.0017], ["C", 0.1677, 0.667, 0.0135], ["C", 0.3348, 0.9985, 0.0132], ["C", 0.169, 0.1654, 0.0131], ["C", 0.3333, 0.5026, 0.0135], ["C", 0.5007, 0.8342, 0.0138], ["C", 0.4991, 0.3308, 0.014], ["C", 0.6668, 0.6683, 0.0142], ["C", 0.8359, 0.0017, 0.0139], ["C", 0.6662, 0.1677, 0.0142], ["C", 0.8336, 0.498, 0.0122], ["C", 0.9975, 0.8296, 0.0122], ["C", 0.0033, 0.3378, 0.0139], ["Si", 0.1667, 0.6665, 0.0558], ["Si", 0.3336, 0.9998, 0.0558], ["Si", 0.1673, 0.1664, 0.0557], ["Si", 0.333, 0.5008, 0.0559], ["Si", 0.4998, 0.8333, 0.056], ["Si", 0.4997, 0.3323, 0.056], ["Si", 0.6672, 0.6673, 0.0562], ["Si", 0.8339, 0.0001, 0.0562], ["Si", 0.6662, 0.1671, 0.0561], ["Si", 0.8335, 0.4996, 0.0553], ["Si", 0.9992, 0.8323, 0.0554], ["Si", 0.0008, 0.3349, 0.056], ["C", 0.1667, 0.5, 0.0701], ["C", 0.3333, 0.8333, 0.0701], ["C", 0.1667, 1.0, 0.0701], ["C", 0.3333, 0.3333, 0.0701], ["C", 0.5, 0.6667, 0.0701], ["C", 0.5, 0.1667, 0.0701], ["C", 0.6667, 0.5, 0.0701], ["C", 0.8333, 0.8333, 0.0701], ["C", 0.6667, 1.0, 0.0701], ["C", 0.8333, 0.3333, 0.0701], ["C", 0.0, 0.6667, 0.0701], ["C", 0.0, 0.1667, 0.0701], ["Si", 0.1667, 0.5, 0.1123], ["Si", 0.3333, 0.8333, 0.1123], ["Si", 0.1667, 1.0, 0.1123], ["Si", 0.3333, 0.3333, 0.1123], ["Si", 0.5, 0.6667, 0.1123], ["Si", 0.5, 0.1667, 0.1123], ["Si", 0.6667, 0.5, 0.1123], ["Si", 0.8333, 0.8333, 0.1123], ["Si", 0.6667, 1.0, 0.1123], ["Si", 0.8333, 0.3333, 0.1123], ["Si", 0.0, 0.6667, 0.1123], ["Si", 0.0, 0.1667, 0.1123], ["C", 0.1667, 0.6667, 0.1264], ["C", 0.3333, 0.0, 0.1264], ["C", 0.1667, 0.1667, 0.1264], ["C", 0.3333, 0.5, 0.1264], ["C", 0.5, 0.8333, 0.1264], ["C", 0.5, 0.3333, 0.1264], ["C", 0.6667, 0.6667, 0.1264], ["C", 0.8333, 0.0, 0.1264], ["C", 0.6667, 0.1667, 0.1264], ["C", 0.8333, 0.5, 0.1264], ["C", 0.0, 0.8333, 0.1264], ["C", 0.0, 0.3333, 0.1264], ["Si", 0.1667, 0.6667, 0.1685], ["Si", 0.3333, 0.0, 0.1685], ["Si", 0.1667, 0.1667, 0.1685], ["Si", 0.3333, 0.5, 0.1685], ["Si", 0.5, 0.8333, 0.1685], ["Si", 0.5, 0.3333, 0.1685], ["Si", 0.6667, 0.6667, 0.1685], ["Si", 0.8333, 0.0, 0.1685], ["Si", 0.6667, 0.1667, 0.1685], ["Si", 0.8333, 0.5, 0.1685], ["Si", 0.0, 0.8333, 0.1685], ["Si", 0.0, 0.3333, 0.1685], ["C", 1.0, 0.5, 0.1824], ["C", 0.1667, 0.8333, 0.1824], ["C", 0.0, 0.0, 0.1824], ["C", 0.1667, 0.3333, 0.1824], ["C", 0.3333, 0.6667, 0.1824], ["C", 0.3333, 0.1667, 0.1824], ["C", 0.5, 0.5, 0.1824], ["C", 0.6667, 0.8333, 0.1824], ["C", 0.5, 1.0, 0.1824], ["C", 0.6667, 0.3333, 0.1824], ["C", 0.8333, 0.6667, 0.1824], ["C", 0.8333, 0.1667, 0.1824], ["Si", 1.0, 0.5, 0.2246], ["Si", 0.1667, 0.8333, 0.2246], ["Si", 0.0, 0.0, 0.2246], ["Si", 0.1667, 0.3333, 0.2246], ["Si", 0.3333, 0.6667, 0.2246], ["Si", 0.3333, 0.1667, 0.2246], ["Si", 0.5, 0.5, 0.2246], ["Si", 0.6667, 0.8333, 0.2246], ["Si", 0.5, 1.0, 0.2246], ["Si", 0.6667, 0.3333, 0.2246], ["Si", 0.8333, 0.6667, 0.2246], ["Si", 0.8333, 0.1667, 0.2246], ["C", 0.1667, 0.6667, 0.2387], ["C", 0.3333, 0.0, 0.2387], ["C", 0.1667, 0.1667, 0.2387], ["C", 0.3333, 0.5, 0.2387], ["C", 0.5, 0.8333, 0.2387], ["C", 0.5, 0.3333, 0.2387], ["C", 0.6667, 0.6667, 0.2387], ["C", 0.8333, 0.0, 0.2387], ["C", 0.6667, 0.1667, 0.2387], ["C", 0.8333, 0.5, 0.2387], ["C", 0.0, 0.8333, 0.2387], ["C", 0.0, 0.3333, 0.2387], ["H", 0.1667, 0.6667, 0.2625], ["H", 0.3333, 0.0, 0.2625], ["H", 0.1667, 0.1667, 0.2625], ["H", 0.3333, 0.5, 0.2625], ["H", 0.5, 0.8333, 0.2625], ["H", 0.5, 0.3333, 0.2625], ["H", 0.6667, 0.6667, 0.2625], ["H", 0.8333, 0.0, 0.2625], ["H", 0.6667, 0.1667, 0.2625], ["H", 0.8333, 0.5, 0.2625], ["H", 0.0, 0.8333, 0.2625], ["H", 0.0, 0.3333, 0.2625], ["O", 0.5377, 0.2207, 0.8268], ["Zn", 0.0146, 0.147, 0.8824], ["Zn", 0.9363, 0.1736, 0.8239], ["Zn", 0.9447, 0.6549, 0.7573], ["Zn", 0.1768, 0.2207, 0.7828], ["O", 0.4835, 0.9884, 0.6486], ["O", 0.9887, 0.0536, 0.7945], ["O", 0.491, 0.541, 0.9137], ["O", 0.2154, 0.6371, 0.8208], ["O", 0.657, 0.3173, 0.7665], ["O", 0.1665, 0.3304, 0.6472], ["Hf", 0.0035, 0.3483, 0.7276], ["O", 0.6637, 0.769, 0.8161], ["O", 0.0059, 0.9961, 0.962], ["Zn", 0.1672, 0.7874, 0.8013], ["Hf", 0.6682, 0.8424, 0.8625], ["Hf", 0.8889, 0.8474, 0.8174], ["O", 0.651, 0.0157, 0.7066], ["O", 0.8828, 0.0169, 0.8513], ["Zn", 0.017, 0.3407, 0.9399], ["O", 0.3376, 0.4093, 0.8021], ["O", 0.6654, 0.847, 0.9636], ["O", 0.51, 0.5061, 0.648], ["O", 0.5086, 0.2764, 0.9058], ["O", 0.4375, 0.4063, 0.8612], ["Hf", 0.5045, 0.3549, 0.7866], ["O", 0.1577, 0.8161, 0.7586], ["O", 0.3369, 0.6848, 0.9616], ["O", 0.9134, 0.1717, 0.9138], ["O", 0.5176, 0.0158, 0.7625], ["O", 0.0217, 0.7372, 0.9125], ["Zn", 0.6564, 0.6904, 0.7725], ["O", 0.3365, 0.3494, 0.6996], ["Hf", 0.6063, 0.379, 0.8597], ["O", 0.1297, 0.6577, 0.8733], ["O", 0.8334, 0.854, 0.6943], ["O", 0.7506, 0.1265, 0.8054], ["O", 0.1955, 0.517, 0.9131], ["Zn", 0.5046, 0.676, 0.9435], ["O", 0.2011, 0.2212, 0.9033], ["Hf", 0.7253, 0.0319, 0.9329], ["O", 0.517, 0.0097, 0.9626], ["Zn", 0.1681, 0.496, 0.6646], ["Hf", 0.0528, 0.4772, 0.8455], ["Hf", 0.6189, 0.4612, 0.9327], ["O", 0.6712, 0.5095, 0.695], ["O", 0.0114, 0.367, 0.8064], ["O", 0.8368, 0.1801, 0.966], ["Zn", 0.4816, 0.5592, 0.8296], ["O", 0.1738, 0.0112, 0.7017], ["O", 0.806, 0.6461, 0.9613], ["Zn", 0.6493, 0.6777, 0.6793], ["Zn", 0.9779, 0.8163, 0.9459], ["O", 0.3523, 0.8524, 0.7056], ["O", 0.8577, 0.4635, 0.8518], ["Hf", 0.1789, 0.686, 0.9288], ["O", 0.6613, 0.8427, 0.6495], ["O", 0.5214, 0.503, 0.7552], ["O", 0.3336, 0.9151, 0.8247], ["O", 0.5614, 0.9496, 0.8488], ["Hf", 0.3055, 0.4288, 0.8911], ["Zn", 0.1586, 0.1929, 0.6788], ["Hf", 0.0089, 0.8515, 0.6784], ["Zn", 0.8132, 0.0334, 0.7727], ["O", 0.1645, 0.3252, 0.9637], ["O", 0.3372, 0.8762, 0.9046], ["O", 0.0232, 0.7788, 0.8307], ["O", 0.1627, 0.8535, 0.6486], ["O", 0.9896, 0.1849, 0.7001], ["O", 0.3272, 0.6621, 0.6463], ["Zn", 0.3466, 0.0028, 0.6774], ["Zn", 0.2301, 0.5128, 0.789], ["O", 0.6717, 0.8631, 0.9054], ["O", 0.6767, 0.8611, 0.7547], ["O", 0.6692, 0.3519, 0.6481], ["O", 0.4952, 0.1852, 0.7033], ["O", 0.6278, 0.4886, 0.8199], ["O", 0.8522, 0.6738, 0.6484], ["Hf", 0.4936, 0.3411, 0.6766], ["O", 0.117, 0.3471, 0.8611], ["O", 0.7372, 0.5236, 0.8942], ["O", 0.3531, 0.6592, 0.7572], ["O", 0.9894, 0.6755, 0.7015], ["Hf", 0.6446, 0.1878, 0.7306], ["O", 0.821, 0.3412, 0.7048], ["Zn", 0.1712, 0.6972, 0.7232], ["O", 0.3383, 0.1512, 0.9614], ["Hf", 0.4497, 0.0823, 0.9273], ["O", 0.8552, 0.7368, 0.7787], ["O", 0.1684, 0.8247, 0.9625], ["O", 0.9936, 0.4985, 0.6477], ["Hf", 0.3414, 0.7963, 0.859], ["O", 0.0239, 0.514, 0.9605], ["Hf", 0.3619, 0.5031, 0.7289], ["Zn", 0.8425, 0.3403, 0.7836], ["O", 0.6495, 0.3317, 0.9619], ["O", 0.436, 0.6706, 0.8614], ["O", 0.6235, 0.1073, 0.9095], ["Hf", 0.5412, 0.0518, 0.8108], ["O", 0.5081, 0.5029, 0.9658], ["O", 0.8264, 0.1561, 0.6472], ["O", 0.1691, 0.3548, 0.7524], ["O", 0.324, 0.1715, 0.7705], ["Hf", 0.8406, 0.4982, 0.6773], ["Zn", 0.1758, 0.168, 0.944], ["Hf", 0.499, 0.8447, 0.7368], ["O", 0.8327, 0.1972, 0.7506], ["Hf", 0.8107, 0.0259, 0.6803], ["O", 0.8084, 0.7558, 0.8604], ["Hf", 0.9276, 0.6659, 0.8726], ["Zn", 0.4614, 0.8163, 0.6713], ["O", 0.3424, 0.1774, 0.6483], ["Zn", 0.2386, 0.0133, 0.7431], ["O", 0.9986, 0.0071, 0.6489], ["O", 0.1802, 0.5201, 0.7067], ["O", 0.496, 0.6879, 0.7047], ["O", 0.988, 0.5038, 0.7542]]}, "structure_after_r2scan": {"lattice_angstrom": [[9.228, 5.328, 0.0], [-9.228, 5.328, 0.0], [0.0, 0.0, 44.844]], "sites_fractional": [["Si", 0.9986, 0.4996, 0.6106], ["Si", 0.1664, 0.8366, 0.6119], ["Si", 0.9991, 0.0017, 0.6115], ["Si", 0.1663, 0.3317, 0.6109], ["Si", 0.3323, 0.6663, 0.6102], ["Si", 0.3336, 0.1674, 0.6111], ["Si", 0.5006, 0.5018, 0.6116], ["Si", 0.6653, 0.8351, 0.612], ["Si", 0.4968, 0.9988, 0.6122], ["Si", 0.666, 0.3343, 0.611], ["Si", 0.8359, 0.6682, 0.6114], ["Si", 0.8317, 0.1659, 0.6114], ["C", 0.1652, 0.6682, 0.5976], ["C", 0.3328, 0.001, 0.5974], ["C", 0.1663, 0.1658, 0.5974], ["C", 0.3332, 0.4996, 0.5971], ["C", 0.4997, 0.834, 0.5974], ["C", 0.4997, 0.3344, 0.5973], ["C", 0.6681, 0.6689, 0.5983], ["C", 0.8325, 0.9997, 0.5974], ["C", 0.6648, 0.1667, 0.598], ["C", 0.8328, 0.5006, 0.5972], ["C", 0.9997, 0.8352, 0.5975], ["C", 0.9994, 0.3332, 0.5974], ["Si", 0.1662, 0.6671, 0.5552], ["Si", 0.3332, 0.0001, 0.5552], ["Si", 0.1665, 0.1662, 0.5551], ["Si", 0.3334, 0.4997, 0.555], ["Si", 0.5002, 0.8336, 0.5552], ["Si", 0.4998, 0.3333, 0.5551], ["Si", 0.667, 0.6673, 0.5555], ["Si", 0.833, 0.9995, 0.5552], ["Si", 0.666, 0.1664, 0.5554], ["Si", 0.8331, 0.5, 0.555], ["Si", 0.9999, 0.8337, 0.5552], ["Si", 0.9998, 0.3332, 0.5551], ["C", 0.1667, 0.5, 0.541], ["C", 0.3333, 0.8333, 0.541], ["C", 0.1667, 1.0, 0.541], ["C", 0.3333, 0.3333, 0.541], ["C", 0.5, 0.6667, 0.541], ["C", 0.5, 0.1667, 0.541], ["C", 0.6667, 0.5, 0.541], ["C", 0.8333, 0.8333, 0.541], ["C", 0.6667, 1.0, 0.541], ["C", 0.8333, 0.3333, 0.541], ["C", 0.0, 0.6667, 0.541], ["C", 0.0, 0.1667, 0.541], ["Si", 0.1667, 0.5, 0.4988], ["Si", 0.3333, 0.8333, 0.4988], ["Si", 0.1667, 1.0, 0.4988], ["Si", 0.3333, 0.3333, 0.4988], ["Si", 0.5, 0.6667, 0.4988], ["Si", 0.5, 0.1667, 0.4988], ["Si", 0.6667, 0.5, 0.4988], ["Si", 0.8333, 0.8333, 0.4988], ["Si", 0.6667, 1.0, 0.4988], ["Si", 0.8333, 0.3333, 0.4988], ["Si", 0.0, 0.6667, 0.4988], ["Si", 0.0, 0.1667, 0.4988], ["C", 0.1667, 0.6667, 0.4847], ["C", 0.3333, 0.0, 0.4847], ["C", 0.1667, 0.1667, 0.4847], ["C", 0.3333, 0.5, 0.4847], ["C", 0.5, 0.8333, 0.4847], ["C", 0.5, 0.3333, 0.4847], ["C", 0.6667, 0.6667, 0.4847], ["C", 0.8333, 0.0, 0.4847], ["C", 0.6667, 0.1667, 0.4847], ["C", 0.8333, 0.5, 0.4847], ["C", 0.0, 0.8333, 0.4847], ["C", 0.0, 0.3333, 0.4847], ["Si", 0.1667, 0.6667, 0.4426], ["Si", 0.3333, 0.0, 0.4426], ["Si", 0.1667, 0.1667, 0.4426], ["Si", 0.3333, 0.5, 0.4426], ["Si", 0.5, 0.8333, 0.4426], ["Si", 0.5, 0.3333, 0.4426], ["Si", 0.6667, 0.6667, 0.4426], ["Si", 0.8333, 0.0, 0.4426], ["Si", 0.6667, 0.1667, 0.4426], ["Si", 0.8333, 0.5, 0.4426], ["Si", 0.0, 0.8333, 0.4426], ["Si", 0.0, 0.3333, 0.4426], ["C", 1.0, 0.5, 0.4287], ["C", 0.1667, 0.8333, 0.4287], ["C", 0.0, 0.0, 0.4287], ["C", 0.1667, 0.3333, 0.4287], ["C", 0.3333, 0.6667, 0.4287], ["C", 0.3333, 0.1667, 0.4287], ["C", 0.5, 0.5, 0.4287], ["C", 0.6667, 0.8333, 0.4287], ["C", 0.5, 1.0, 0.4287], ["C", 0.6667, 0.3333, 0.4287], ["C", 0.8333, 0.6667, 0.4287], ["C", 0.8333, 0.1667, 0.4287], ["Si", 1.0, 0.5, 0.3865], ["Si", 0.1667, 0.8333, 0.3865], ["Si", 0.0, 0.0, 0.3865], ["Si", 0.1667, 0.3333, 0.3865], ["Si", 0.3333, 0.6667, 0.3865], ["Si", 0.3333, 0.1667, 0.3865], ["Si", 0.5, 0.5, 0.3865], ["Si", 0.6667, 0.8333, 0.3865], ["Si", 0.5, 1.0, 0.3865], ["Si", 0.6667, 0.3333, 0.3865], ["Si", 0.8333, 0.6667, 0.3865], ["Si", 0.8333, 0.1667, 0.3865], ["C", 0.1667, 0.6667, 0.3724], ["C", 0.3333, 0.0, 0.3724], ["C", 0.1667, 0.1667, 0.3724], ["C", 0.3333, 0.5, 0.3724], ["C", 0.5, 0.8333, 0.3724], ["C", 0.5, 0.3333, 0.3724], ["C", 0.6667, 0.6667, 0.3724], ["C", 0.8333, 0.0, 0.3724], ["C", 0.6667, 0.1667, 0.3724], ["C", 0.8333, 0.5, 0.3724], ["C", 0.0, 0.8333, 0.3724], ["C", 0.0, 0.3333, 0.3724], ["H", 0.1667, 0.6667, 0.3486], ["H", 0.3333, 0.0, 0.3486], ["H", 0.1667, 0.1667, 0.3486], ["H", 0.3333, 0.5, 0.3486], ["H", 0.5, 0.8333, 0.3486], ["H", 0.5, 0.3333, 0.3486], ["H", 0.6667, 0.6667, 0.3486], ["H", 0.8333, 0.0, 0.3486], ["H", 0.6667, 0.1667, 0.3486], ["H", 0.8333, 0.5, 0.3486], ["H", 0.0, 0.8333, 0.3486], ["H", 0.0, 0.3333, 0.3486], ["Si", 0.0033, 0.5018, 0.9981], ["Si", 0.1681, 0.8312, 0.9995], ["Si", 0.0001, 0.9984, 0.9993], ["Si", 0.1671, 0.3323, 0.0001], ["Si", 0.3339, 0.6695, 0.999], ["Si", 0.3358, 0.1632, 0.9989], ["Si", 0.4994, 0.4983, 0.0018], ["Si", 0.6678, 0.8357, 0.0004], ["Si", 0.5033, 0.0003, 0.9998], ["Si", 0.6641, 0.3308, 0.9989], ["Si", 0.8249, 0.659, 0.9986], ["Si", 0.8348, 0.1699, 0.0018], ["C", 0.1673, 0.6663, 0.0136], ["C", 0.3345, 0.9979, 0.0133], ["C", 0.1685, 0.1646, 0.0131], ["C", 0.3328, 0.5013, 0.0135], ["C", 0.5005, 0.8335, 0.0139], ["C", 0.4988, 0.3305, 0.0141], ["C", 0.6663, 0.6675, 0.0143], ["C", 0.8356, 0.001, 0.014], ["C", 0.6661, 0.1671, 0.0143], ["C", 0.8333, 0.4975, 0.0124], ["C", 0.9973, 0.8289, 0.0123], ["C", 0.0025, 0.3364, 0.014], ["Si", 0.1667, 0.6663, 0.0558], ["Si", 0.3336, 0.9996, 0.0558], ["Si", 0.1671, 0.1661, 0.0557], ["Si", 0.3329, 0.5005, 0.0559], ["Si", 0.4997, 0.8332, 0.056], ["Si", 0.4995, 0.3321, 0.0561], ["Si", 0.667, 0.6671, 0.0562], ["Si", 0.8339, 0.9999, 0.0561], ["Si", 0.6661, 0.1669, 0.0561], ["Si", 0.8334, 0.4993, 0.0553], ["Si", 0.999, 0.832, 0.0554], ["Si", 0.0006, 0.3346, 0.056], ["C", 0.1667, 0.5, 0.0701], ["C", 0.3333, 0.8333, 0.0701], ["C", 0.1667, 1.0, 0.0701], ["C", 0.3333, 0.3333, 0.0701], ["C", 0.5, 0.6667, 0.0701], ["C", 0.5, 0.1667, 0.0701], ["C", 0.6667, 0.5, 0.0701], ["C", 0.8333, 0.8333, 0.0701], ["C", 0.6667, 1.0, 0.0701], ["C", 0.8333, 0.3333, 0.0701], ["C", 0.0, 0.6667, 0.0701], ["C", 0.0, 0.1667, 0.0701], ["Si", 0.1667, 0.5, 0.1123], ["Si", 0.3333, 0.8333, 0.1123], ["Si", 0.1667, 1.0, 0.1123], ["Si", 0.3333, 0.3333, 0.1123], ["Si", 0.5, 0.6667, 0.1123], ["Si", 0.5, 0.1667, 0.1123], ["Si", 0.6667, 0.5, 0.1123], ["Si", 0.8333, 0.8333, 0.1123], ["Si", 0.6667, 1.0, 0.1123], ["Si", 0.8333, 0.3333, 0.1123], ["Si", 0.0, 0.6667, 0.1123], ["Si", 0.0, 0.1667, 0.1123], ["C", 0.1667, 0.6667, 0.1264], ["C", 0.3333, 0.0, 0.1264], ["C", 0.1667, 0.1667, 0.1264], ["C", 0.3333, 0.5, 0.1264], ["C", 0.5, 0.8333, 0.1264], ["C", 0.5, 0.3333, 0.1264], ["C", 0.6667, 0.6667, 0.1264], ["C", 0.8333, 0.0, 0.1264], ["C", 0.6667, 0.1667, 0.1264], ["C", 0.8333, 0.5, 0.1264], ["C", 0.0, 0.8333, 0.1264], ["C", 0.0, 0.3333, 0.1264], ["Si", 0.1667, 0.6667, 0.1685], ["Si", 0.3333, 0.0, 0.1685], ["Si", 0.1667, 0.1667, 0.1685], ["Si", 0.3333, 0.5, 0.1685], ["Si", 0.5, 0.8333, 0.1685], ["Si", 0.5, 0.3333, 0.1685], ["Si", 0.6667, 0.6667, 0.1685], ["Si", 0.8333, 0.0, 0.1685], ["Si", 0.6667, 0.1667, 0.1685], ["Si", 0.8333, 0.5, 0.1685], ["Si", 0.0, 0.8333, 0.1685], ["Si", 0.0, 0.3333, 0.1685], ["C", 1.0, 0.5, 0.1824], ["C", 0.1667, 0.8333, 0.1824], ["C", 0.0, 0.0, 0.1824], ["C", 0.1667, 0.3333, 0.1824], ["C", 0.3333, 0.6667, 0.1824], ["C", 0.3333, 0.1667, 0.1824], ["C", 0.5, 0.5, 0.1824], ["C", 0.6667, 0.8333, 0.1824], ["C", 0.5, 1.0, 0.1824], ["C", 0.6667, 0.3333, 0.1824], ["C", 0.8333, 0.6667, 0.1824], ["C", 0.8333, 0.1667, 0.1824], ["Si", 1.0, 0.5, 0.2246], ["Si", 0.1667, 0.8333, 0.2246], ["Si", 0.0, 0.0, 0.2246], ["Si", 0.1667, 0.3333, 0.2246], ["Si", 0.3333, 0.6667, 0.2246], ["Si", 0.3333, 0.1667, 0.2246], ["Si", 0.5, 0.5, 0.2246], ["Si", 0.6667, 0.8333, 0.2246], ["Si", 0.5, 1.0, 0.2246], ["Si", 0.6667, 0.3333, 0.2246], ["Si", 0.8333, 0.6667, 0.2246], ["Si", 0.8333, 0.1667, 0.2246], ["C", 0.1667, 0.6667, 0.2387], ["C", 0.3333, 0.0, 0.2387], ["C", 0.1667, 0.1667, 0.2387], ["C", 0.3333, 0.5, 0.2387], ["C", 0.5, 0.8333, 0.2387], ["C", 0.5, 0.3333, 0.2387], ["C", 0.6667, 0.6667, 0.2387], ["C", 0.8333, 0.0, 0.2387], ["C", 0.6667, 0.1667, 0.2387], ["C", 0.8333, 0.5, 0.2387], ["C", 0.0, 0.8333, 0.2387], ["C", 0.0, 0.3333, 0.2387], ["H", 0.1667, 0.6667, 0.2625], ["H", 0.3333, 0.0, 0.2625], ["H", 0.1667, 0.1667, 0.2625], ["H", 0.3333, 0.5, 0.2625], ["H", 0.5, 0.8333, 0.2625], ["H", 0.5, 0.3333, 0.2625], ["H", 0.6667, 0.6667, 0.2625], ["H", 0.8333, 0.0, 0.2625], ["H", 0.6667, 0.1667, 0.2625], ["H", 0.8333, 0.5, 0.2625], ["H", 0.0, 0.8333, 0.2625], ["H", 0.0, 0.3333, 0.2625], ["O", 0.5336, 0.2141, 0.827], ["Zn", 0.0167, 0.148, 0.8823], ["Zn", 0.9279, 0.1658, 0.824], ["Zn", 0.9445, 0.6514, 0.7556], ["Zn", 0.1759, 0.2117, 0.7831], ["O", 0.4836, 0.9868, 0.6485], ["O", 0.9854, 0.0472, 0.795], ["O", 0.4911, 0.5395, 0.9137], ["O", 0.2136, 0.6306, 0.82], ["O", 0.6535, 0.3088, 0.7664], ["O", 0.1659, 0.3281, 0.6473], ["Hf", 0.004, 0.3417, 0.7278], ["O", 0.6618, 0.7613, 0.8165], ["O", 0.0057, 0.994, 0.962], ["Zn", 0.1649, 0.7795, 0.8009], ["Hf", 0.6677, 0.8398, 0.8628], ["Hf", 0.8862, 0.8397, 0.8172], ["O", 0.6519, 0.0086, 0.7066], ["O", 0.8794, 0.0147, 0.8521], ["Zn", 0.0161, 0.3385, 0.9399], ["O", 0.3365, 0.4007, 0.8026], ["O", 0.6664, 0.846, 0.9637], ["O", 0.5097, 0.5023, 0.6482], ["O", 0.5074, 0.2735, 0.9061], ["O", 0.4361, 0.4009, 0.8613], ["Hf", 0.5027, 0.3476, 0.7876], ["O", 0.1577, 0.8093, 0.7582], ["O", 0.3367, 0.6838, 0.9618], ["O", 0.9121, 0.1664, 0.914], ["O", 0.5141, 0.0085, 0.7619], ["O", 0.0193, 0.7313, 0.9126], ["Zn", 0.656, 0.6827, 0.7724], ["O", 0.3356, 0.3427, 0.6998], ["Hf", 0.6029, 0.3711, 0.8608], ["O", 0.1275, 0.6529, 0.8726], ["O", 0.833, 0.8488, 0.6944], ["O", 0.7445, 0.1187, 0.805], ["O", 0.1947, 0.5144, 0.9137], ["Zn", 0.5054, 0.6761, 0.9434], ["O", 0.2021, 0.2198, 0.9034], ["Hf", 0.7238, 0.03, 0.9333], ["O", 0.5158, 0.0077, 0.9628], ["Zn", 0.1687, 0.4944, 0.6645], ["Hf", 0.0499, 0.4732, 0.845], ["Hf", 0.6198, 0.4603, 0.9334], ["O", 0.6699, 0.5032, 0.6951], ["O", 0.0065, 0.3584, 0.8065], ["O", 0.8357, 0.1788, 0.9659], ["Zn", 0.4821, 0.5542, 0.8301], ["O", 0.1743, 0.0052, 0.7017], ["O", 0.8052, 0.6444, 0.9615], ["Zn", 0.6494, 0.6725, 0.6791], ["Zn", 0.9775, 0.8143, 0.9458], ["O", 0.3526, 0.8466, 0.7053], ["O", 0.8543, 0.4569, 0.8522], ["Hf", 0.1782, 0.6825, 0.9299], ["O", 0.6614, 0.8401, 0.6495], ["O", 0.5193, 0.4955, 0.7557], ["O", 0.3295, 0.9095, 0.825], ["O", 0.5587, 0.9431, 0.848], ["Hf", 0.306, 0.4281, 0.8912], ["Zn", 0.159, 0.1887, 0.6782], ["Hf", 0.0084, 0.8464, 0.6785], ["Zn", 0.8117, 0.027, 0.7725], ["O", 0.1627, 0.3232, 0.9638], ["O", 0.3358, 0.8725, 0.9047], ["O", 0.0193, 0.7699, 0.8305], ["O", 0.1615, 0.85, 0.6485], ["O", 0.9905, 0.1781, 0.7005], ["O", 0.328, 0.6606, 0.6466], ["Zn", 0.345, 0.9973, 0.6772], ["Zn", 0.2308, 0.5051, 0.7893], ["O", 0.664, 0.859, 0.9054], ["O", 0.6731, 0.8533, 0.7554], ["O", 0.6686, 0.3478, 0.6481], ["O", 0.4956, 0.1796, 0.703], ["O", 0.6272, 0.483, 0.8203], ["O", 0.8516, 0.6701, 0.6486], ["Hf", 0.4928, 0.3356, 0.6764], ["O", 0.1175, 0.3483, 0.8616], ["O", 0.7347, 0.5202, 0.8942], ["O", 0.3516, 0.6522, 0.757], ["O", 0.9865, 0.6701, 0.7021], ["Hf", 0.6453, 0.1824, 0.7302], ["O", 0.8219, 0.3364, 0.7047], ["Zn", 0.1723, 0.6909, 0.723], ["O", 0.338, 0.1503, 0.9616], ["Hf", 0.4474, 0.0788, 0.9276], ["O", 0.8547, 0.73, 0.7785], ["O", 0.1675, 0.8232, 0.9626], ["O", 0.9932, 0.4964, 0.6478], ["Hf", 0.3396, 0.7923, 0.8593], ["O", 0.0232, 0.5125, 0.9609], ["Hf", 0.3626, 0.4967, 0.729], ["Zn", 0.84, 0.334, 0.7833], ["O", 0.6488, 0.33, 0.9623], ["O", 0.4314, 0.6638, 0.8621], ["O", 0.6221, 0.1059, 0.9099], ["Hf", 0.5353, 0.0454, 0.8104], ["O", 0.5065, 0.5011, 0.9658], ["O", 0.8264, 0.1536, 0.6474], ["O", 0.1698, 0.349, 0.7529], ["O", 0.3235, 0.162, 0.7714], ["Hf", 0.8392, 0.4925, 0.6772], ["Zn", 0.1755, 0.1672, 0.9442], ["Hf", 0.498, 0.8376, 0.7366], ["O", 0.8318, 0.1906, 0.7505], ["Hf", 0.8124, 0.0219, 0.6799], ["O", 0.8096, 0.7549, 0.8608], ["Hf", 0.9252, 0.6602, 0.8728], ["Zn", 0.4653, 0.8159, 0.6709], ["O", 0.3405, 0.1743, 0.6483], ["Zn", 0.2419, 0.0073, 0.7429], ["O", 0.9973, 0.0031, 0.649], ["O", 0.1786, 0.5137, 0.7068], ["O", 0.4965, 0.681, 0.705], ["O", 0.9851, 0.4965, 0.7542]]}, "definitions": "The barrier for holes is the channel's valence edge less the insulator's, and that for electrons is the insulator's conduction edge less the channel's. By our own rule, the glass's valence edge passes over one filled level for every 20 anions, which in oxides usually puts it 0.2 to 0.7 eV under the highest, and with nitrogen can put it further. Its conduction edge passes over up to as many empty levels that are spread over fewer than ten atoms.", "run_times": ["r²SCAN and HSE06 on the channel's crystal (8 atoms): 8 s on 16 vCPUs (Intel Xeon).", "melt, quench and vibrations of the glass with PET-MAD, 6 runs (115 atoms): 2,592 to 3,859 s each on 4 vCPUs (AMD EPYC).", "r²SCAN relaxation of the glass in the DFT code, 6 runs (115 atoms): 152 to 586 s each on 16 vCPUs (AMD EPYC, Intel Xeon).", "levels of the glass in the DFT code, once with HSE06 and twice with dielectric-dependent PBE0, 6 runs (115 atoms): 566 to 1,072 s each on 16 vCPUs (AMD EPYC, Intel Xeon).", "melt and quench of the insulator on the channel with PET-MAD, 10 runs (285 atoms): 854 to 1,776 s each on 16 vCPUs (AMD EPYC, Intel Xeon).", "r²SCAN relaxation of the stack in the DFT code, 10 runs (381 atoms): 291 to 664 s each on 16 vCPUs (Intel Xeon)."]}